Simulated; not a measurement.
{"material": "MgAg2Zn", "structure_type": "space group Fm-3m", "space_group": "Fm-3m (225)", "method": "Plane-wave PAW DFT, on a perfect, fully ordered crystal. r²SCAN, PBEsol and RPBE each relaxed it at 0 K within its space group, and searched its primitive cell for a lower electronic or magnetic state. Each keeps its own lattice. The main method is r²SCAN, whose lattice and moments any further method takes, with no such search. Spin–orbit coupling is left out unless it's named. The linearised Boltzmann equation was solved with harmonic phonons and their couplings from density-functional perturbation theory. It leaves out thermal expansion, anharmonicity, defects, and scattering by other electrons or by spins. A mean resistivity is that of the mean conductivity. A mean free path is the Fermi surface's ρλ over the resistivity, unless it's weighted by the current.", "lab_check": "This method missed its lab check. At room temperature the main method differed from the measured phonon-limited resistivities of 10 compounds by a factor of 1.6 on average (7 too low). Studies of one compound can differ by 70%. It differed from 16 less certain values, most of which include defects' resistance, by a factor of 1.9 on average (15 too low).", "conventional_cell_by_method": {"r²SCAN": {"a_A": 6.4217}, "PBEsol": {"a_A": 6.3779}, "RPBE": {"a_A": 6.5889}}, "primitive_cell_in_r²SCAN": {"vectors_A": [[0.0, 3.2109, 3.2109], [3.2109, 0.0, 3.2109], [3.2109, 3.2109, 0.0]], "fractional_sites": [["Mg", 0.0, 0.0, 0.0], ["Ag", 0.25, 0.25, 0.25], ["Ag", 0.75, 0.75, 0.75], ["Zn", 0.5, 0.5, 0.5]]}, "by_method": {"r²SCAN": {"resistivity_uohm_cm": {"295 K": 4.71, "373 K": 6.01, "673 K": 11.0}, "at_295_K": {"mean_free_path_nm": 18.7, "current_weighted_mean_free_path_nm": 19.6}, "on_the_0_K_Fermi_surface": {"electron_phonon_coupling": 0.32, "transport_coupling": 0.329, "log_mean_phonon_meV": 10.6, "squared_plasma_energy_eV2": 79.8}}, "PBEsol": {"resistivity_uohm_cm": {"295 K": 4.69, "373 K": 5.99, "673 K": 10.9}, "at_295_K": {"mean_free_path_nm": 18.5, "current_weighted_mean_free_path_nm": 19.5}, "on_the_0_K_Fermi_surface": {"electron_phonon_coupling": 0.309, "transport_coupling": 0.321, "log_mean_phonon_meV": 10.3, "squared_plasma_energy_eV2": 77.7}}, "RPBE": {"resistivity_uohm_cm": {"295 K": 5.68, "373 K": 7.23, "673 K": 13.2}, "at_295_K": {"mean_free_path_nm": 16.1, "current_weighted_mean_free_path_nm": 16.8}, "on_the_0_K_Fermi_surface": {"electron_phonon_coupling": 0.362, "transport_coupling": 0.357, "log_mean_phonon_meV": 9.3, "squared_plasma_energy_eV2": 72.5}}, "r²SCAN with spin–orbit coupling": {"resistivity_uohm_cm": {"295 K": 4.81, "373 K": 6.13, "673 K": 11.2}, "at_295_K": {"mean_free_path_nm": 18.4, "current_weighted_mean_free_path_nm": 19.2}, "on_the_0_K_Fermi_surface": {"electron_phonon_coupling": 0.323, "transport_coupling": 0.333, "log_mean_phonon_meV": 10.6, "squared_plasma_energy_eV2": 79.1}}}, "mean_resistivity_at_295_K": {"range_across_methods_as_percent_of_their_mean": 20.0, "over_copper's_in_the_same_functional": {"r²SCAN": 2.84, "PBEsol": 2.9, "RPBE": 3.04, "r²SCAN with spin–orbit coupling": 2.9}}, "convergence_in_r²SCAN_at_295_K": {"meshes": {"electrons": [16, 16, 16], "phonons": [4, 4, 4], "scattering": [16, 16, 16]}, "compared_with": "only a scattering mesh of half the divisions", "largest_change_of_the_resistivity_along_an_axis_percent": 0.0}, "run_times": ["r²SCAN relaxation of the crystal, with a search for lower electronic states, in the DFT code (4 atoms): 37 s on 32 vCPUs (Intel Xeon).", "PBEsol relaxation of the crystal, with a search for lower electronic states, in the DFT code (4 atoms): 15 s on 32 vCPUs (AMD EPYC).", "RPBE relaxation of the crystal, with a search for lower electronic states, in the DFT code (4 atoms): 14 s on 32 vCPUs (AMD EPYC).", "r²SCAN phonons and phonon-limited resistivity, in the DFT code, 2 runs (4 atoms): 230 s each on 32 vCPUs (AMD EPYC).", "PBEsol phonons and phonon-limited resistivity, in the DFT code, 2 runs (4 atoms): 233 to 1,214 s each on 32 vCPUs (Intel Xeon).", "RPBE phonons and phonon-limited resistivity, in the DFT code, 2 runs (4 atoms): 352 to 562 s each on 32 vCPUs (Intel Xeon).", "r²SCAN with spin–orbit coupling phonons and phonon-limited resistivity, in the DFT code (4 atoms): 923 s on 32 vCPUs (AMD EPYC).", "r²SCAN with spin–orbit coupling phonons and phonon-limited resistivity, in the DFT code (4 atoms): 90 s on one H100."]}